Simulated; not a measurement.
{"formula": "Sr2Pt3ZnSi4", "space_group": "P-4m2", "property": "vacancy", "of": {"defect": "Si vacancy", "site": ["Si", "2g", 0, 0.5, 0.8655], "charge": 0}, "method": {"name": "r²SCAN supercell, relaxed in a fixed cell", "program": "dft", "known_error": "In 25 pure metals the vacancy's energy was 0.3 eV from the measured one on average and up to 1.1 eV off; no alloy or metallic compound was checked, and of magnetic compounds only two oxides, whose O vacancies were 0.3 and 0.9 eV too high."}, "notes": ["It is in a supercell of 50 atoms that repeats every 9.6 Å.", "In the compound the chemical potential of Si is at most its element's, and wherever it is lower, the vacancy costs less by as much.", "An element's sites are numbered in the order in which the structure lists them.", "The values leave out spin–orbit coupling."], "structure": {"cell": {"a": 4.281, "c": 10.04}, "sites": [["Sr", "2g", 0, 0.5, 0.251], ["Pt", "1a", 0, 0, 0], ["Pt", "2g", 0, 0.5, 0.6188], ["Zn", "1b", 0.5, 0.5, 0], ["Si", "1c", 0.5, 0.5, 0.5], ["Si", "1d", 0, 0, 0.5], ["Si", "2g", 0, 0.5, 0.8655]], "relaxed_in": "r²SCAN", "starting_structure": "a calculated one from the Alexandria database"}, "values": {"formation_energy_with_its_atom_put_in_its_element_eV": 1.36, "the_same_with_no_atom_moved_eV": 2.15, "element_as": "Si (space group Fd-3m)", "change_of_net_moment_muB": 0.0}, "ground_state": {"method": "r²SCAN", "program": "dft", "energy_above_hull_meV_per_atom": 9, "magnetic_order": "none"}, "notes_on_the_results": {"notes": ["Of the sites that DFT relaxed, the cheapest is Si3.", "Relaxing moves the nearest atoms: 3 Pt by 0.32 to 0.48 Å outwards; 2 Zn by 0.36 Å outwards.", "A learned potential (PET-OMat) gave DFT its first guesses, and found no other low minimum by pushing the atoms around this vacancy. From the undistorted crystal, DFT reached the same energy. Also relaxed: Si1, 0.05 eV higher (its largest move is Pt's 0.09 Å); Si2, 0.07 eV higher (its largest move is Pt's 0.09 Å)."]}, "run_times": {"this_property": ["The learned potential PET-OMat, relaxations of a supercell with a vacancy (49 atoms, 3 defect positions): 44 s on 16 vCPUs (AMD EPYC).", "r²SCAN relaxation in a fixed cell, 5 runs (18 k-points): from 34 s (49 atoms, 4 steps) to 54 s (49 atoms, 7 steps) on 16 vCPUs (AMD EPYC), summing to 3.6 min.", "r²SCAN single point, 14 runs (49 atoms): from 25 s (18 k-points) to 3.9 min (180 k-points) on 16 vCPUs (AMD EPYC), summing to 19 min.", "r²SCAN single point, 2 runs (10 atoms): 15 s (90 k-points) and 1.9 min (900 k-points) on 4 vCPUs (AMD EPYC).", "Together these used 6.3 vCPU-hours.", "Its runs, timed or not, include those on the perfect crystal, but not any shared ones behind its element's energy."]}}